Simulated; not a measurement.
{"material": "amorphous SiO₂/largely crystalline HfO₂ with an oxide layer of 50% Rb and 50% Ta", "family": "dipole layers between amorphous silica and largely crystalline hafnia", "design": {"dopant": "Rb", "codopant": "Ta", "share": 50}, "added_cations_1e14_per_cm2": {"Rb": 3.63, "Ta": 3.63}, "method": "Learned potentials made this structure. NEP89 quenched the two films, and PET-MAD relaxed them, and then, with every mass set to 25 u, melted the middle of the stack at 5000 K, held it at 3200 K for 4.5 ps, cooled it to 1400 K in 9 ps and then to 100 K, and relaxed it. r²SCAN at 500 eV (PAW, Γ point, dipole correction) then relaxed it for up to 12 steps, towards 0.12 eV/Å. Atoms tagged 0 stayed where the potentials put them, and those tagged 2 moved as one body. The undoped stacks' and crystalline oxides' values were calculated beforehand in the DFT code, with the same PAW files. A threshold shift is the vacuum step of a blank, which is the same stack with a layer of HfO₂, less this stack's.", "check_against_measurements": "This method missed its check: for six elements, differences between mean shifts were 0.32 V off, where 0.25 was allowed and predicting no change gives 0.44. That supports a large change's direction, and not its size. The other quantities are unchecked. No measured shift was compared for Rb.", "limits": "There is no silicon channel, gate metal or fixed charge, and the layer was put at the interface by hand. The potentials have no explicit long-range electrostatics. PET-MAD's energies favour large dipoles more than r²SCAN's do, so it probably exaggerates differences between layers. The slab's free faces can set its gap. The melt's height is fixed by an assumed volume for each oxide, which the added thickness mostly repeats.", "note": "This is one small glass. Its step scatters from glass to glass by 0.6 to 1.2 V, depending on the layer, so only the mean of many is a prediction. A state's shares are as the DFT code divides it among the atoms, and another division would give other shares.", "zero_of_the_shifts": "The blank only adds HfO₂ to HfO₂, which should shift nothing, yet its vacuum step lies 0.26 ± 0.05 V from that of the stack with no layer, for an unknown cause. So the zero of these shifts is unsure by about that much, and those from the blank were mostly more negative than the measured ones.", "threshold_shift_of_all_cells_V": {"mean": -1.18, "standard_error": 0.084, "cells": 128, "mean_from_the_stack_with_no_layer": -0.916}, "r2SCAN": {"vacuum_step_hafnia_less_silica_eV": -0.815, "slab_gap_eV": 4.19, "highest_filled_state_shares": {"Si": 0.0, "O": 0.95, "Hf": 0.05, "Ta": 0.0, "Rb": 0.0}, "lowest_empty_state_shares": {"Si": 0.0, "O": 0.35, "Hf": 0.12, "Ta": 0.52, "Rb": 0.01}, "threshold_shift_V": -0.878, "largest_force_left_eV_per_angstrom": 0.091, "dopants": {"Rb": {"effective_coordination_number": 6.39, "oxygen_bond_angstrom": 2.964, "share_of_its_oxygens_on_Si": 0.29, "share_of_its_oxygens_on_Hf": 0.79}, "Ta": {"effective_coordination_number": 4.92, "oxygen_bond_angstrom": 1.935, "share_of_its_oxygens_on_Si": 0.21, "share_of_its_oxygens_on_Hf": 0.74}}, "Si_O_Si_bridges": 44, "oxygens_on_one_Si": 8, "O_O_bonds": 0}, "structure_from_the_learned_potentials": {"cell_angstrom": [10.5, 10.5, 30.0], "elements": "Si O O O O O Si O O O O O Si Si O Si O O O Si O O O Si O Si Si Si O O Si Si O Si Si Si O O O Si Si O Si O O Si O O O O O Si O Si O O O O Si O Si O Si O O O O O O O O O O O O O O O Hf Hf O O O O O Hf Hf Hf Hf O O O O O O O Hf O Hf Hf O Hf O Hf Hf O O O O O Hf O O O O O O Hf O O O Hf O O Hf Hf O Hf O O Hf O Hf Hf O Hf O O O O O O Hf Hf Ta O O Rb Rb O O O Rb Ta O O O Ta O O O Ta O Rb", "tags": "11011111001111111000010010000111011000100000100000101010101000101110011111122212122121211121221121222221222111211212211212111112221221221112221111111111111111111111", "positions_angstrom": [[4.386, 1.028, 11.428], [9.499, 8.783, 17.576], [5.498, 1.942, 7.951], [5.94, 1.468, 11.675], [10.285, 1.82, 10.358], [3.555, 7.548, 10.326], [2.414, 6.624, 9.635], [4.486, 3.432, 13.75], [8.62, 5.064, 6.851], [3.021, 6.167, 8.158], [6.955, 3.561, 13.028], [8.61, 3.868, 10.846], [4.829, 8.46, 10.758], [9.601, 2.767, 11.483], [8.405, 1.665, 16.245], [3.279, 2.336, 13.925], [7.363, 6.075, 11.588], [2.45, 4.68, 5.948], [6.457, 4.384, 8.18], [3.416, 8.642, 6.412], [3.221, 0.674, 7.591], [8.428, 5.937, 9.275], [1.993, 8.897, 7.208], [6.089, 3.212, 7.129], [9.241, 1.906, 20.982], [8.752, 9.887, 7.473], [2.376, 6.126, 6.643], [6.188, 8.374, 7.963], [5.011, 3.895, 6.125], [4.296, 9.919, 11.22], [6.592, 6.865, 12.742], [7.05, 1.961, 12.772], [9.232, 0.253, 6.174], [8.625, 5.482, 10.805], [0.88, 5.149, 11.974], [0.744, 7.982, 7.735], [3.233, 3.182, 7.944], [9.786, 8.64, 7.646], [1.1, 7.558, 9.282], [7.53, 5.58, 7.967], [8.826, 3.444, 6.752], [0.48, 1.343, 7.791], [0.002, 1.269, 6.232], [3.533, 9.895, 5.382], [5.481, 7.822, 12.085], [3.462, 3.5, 6.344], [7.404, 2.807, 6.281], [4.726, 8.61, 7.346], [8.807, 0.345, 8.793], [3.287, 2.171, 5.438], [8.225, 9.792, 15.217], [3.953, 1.818, 8.493], [3.279, 1.589, 12.459], [2.821, 0.724, 5.985], [1.927, 5.487, 10.713], [9.991, 2.781, 5.825], [8.637, 1.775, 12.364], [9.069, 2.975, 8.294], [8.311, 8.18, 14.991], [6.768, 6.92, 7.545], [9.789, 1.638, 8.852], [0.836, 6.633, 6.805], [5.864, 4.208, 14.045], [7.237, 9.408, 7.299], [6.381, 4.014, 15.539], [3.86, 1.663, 10.044], [1.989, 6.928, 15.518], [3.229, 7.18, 5.731], [1.272, 0.677, 5.471], [10.013, 5.992, 11.508], [9.839, 7.655, 15.073], [5.959, 8.531, 9.576], [3.444, 7.081, 18.937], [8.883, 8.992, 20.877], [1.294, 4.799, 17.004], [10.09, 5.443, 24.569], [2.033, 5.449, 24.608], [7.601, 3.701, 22.8], [3.626, 0.347, 16.714], [0.885, 0.194, 24.189], [7.438, 10.23, 17.622], [10.127, 3.693, 22.612], [2.034, 8.942, 24.608], [6.338, 5.577, 17.793], [4.834, 5.455, 24.55], [0.755, 8.175, 16.534], [3.465, 8.948, 23.074], [10.122, 3.72, 20.463], [2.102, 5.456, 18.878], [3.69, 8.796, 20.922], [4.836, 1.954, 24.552], [9.053, 3.897, 18.84], [10.127, 7.195, 22.612], [4.876, 7.2, 22.591], [2.489, 9.195, 17.182], [0.798, 5.578, 20.374], [8.718, 5.451, 23.096], [3.535, 5.44, 20.904], [8.717, 1.951, 23.096], [0.885, 7.196, 24.19], [7.603, 7.203, 22.8], [6.126, 0.203, 24.184], [4.834, 8.952, 24.548], [5.318, 3.928, 17.266], [0.886, 3.694, 24.191], [2.347, 0.195, 22.79], [4.874, 3.698, 22.595], [7.382, 7.473, 16.12], [0.968, 7.22, 18.387], [6.123, 5.534, 20.714], [6.127, 3.702, 24.183], [3.838, 4.826, 16.044], [6.086, 8.164, 19.311], [7.274, 5.453, 24.613], [2.548, 1.93, 17.388], [2.349, 3.698, 22.793], [10.09, 8.951, 24.568], [10.133, 0.065, 20.495], [8.88, 5.381, 21.011], [2.036, 1.944, 24.608], [8.623, 6.812, 18.942], [6.127, 7.202, 24.18], [6.24, 3.368, 19.161], [1.381, 3.296, 19.579], [4.836, 7.164, 20.453], [7.531, 8.181, 17.955], [3.78, 0.188, 18.816], [3.466, 1.947, 23.076], [7.277, 1.954, 24.618], [7.599, 0.204, 22.802], [4.839, 3.92, 20.512], [7.274, 8.954, 24.614], [3.465, 5.45, 23.076], [2.532, 8.999, 19.288], [2.346, 7.198, 22.789], [8.717, 8.953, 23.094], [1.576, 0.559, 19.991], [0.853, 8.793, 20.412], [3.817, 2.168, 20.812], [4.874, 0.201, 22.595], [10.094, 1.945, 24.564], [10.125, 0.191, 22.609], [10.074, 7.209, 20.326], [7.544, 5.078, 19.324], [6.675, 0.694, 15.966], [5.421, 1.835, 16.877], [2.046, 3.252, 14.455], [4.655, 7.371, 15.918], [9.071, 4.388, 15.979], [5.326, 9.874, 16.069], [5.796, 5.807, 13.686], [1.455, 5.596, 13.391], [0.468, 8.628, 12.645], [2.654, 1.886, 19.248], [0.43, 10.167, 15.949], [3.474, 1.097, 14.902], [9.888, 0.74, 18.612], [2.135, 5.018, 15.353], [7.663, 7.768, 13.543], [6.627, 1.186, 14.118], [0.352, 3.59, 12.108], [9.412, 0.171, 16.918], [3.736, 3.994, 18.712], [6.246, 0.421, 20.168]]}, "structure_after_r2SCAN": {"cell_angstrom": [10.5, 10.5, 30.0], "elements": "Si O O O O O Si O O O O O Si Si O Si O O O Si O O O Si O Si Si Si O O Si Si O Si Si Si O O O Si Si O Si O O Si O O O O O Si O Si O O O O Si O Si O Si O O O O O O O O O O O O O O O Hf Hf O O O O O Hf Hf Hf Hf O O O O O O O Hf O Hf Hf O Hf O Hf Hf O O O O O Hf O O O O O O Hf O O O Hf O O Hf Hf O Hf O O Hf O Hf Hf O Hf O O O O O O Hf Hf Ta O O Rb Rb O O O Rb Ta O O O Ta O O O Ta O Rb", "tags": "11011111001111111000010010000111011000100000100000101010101000101110011111122212122121211121221121222221222111211212211212111112221221221112221111111111111111111111", "positions_angstrom": [[4.433, 1.054, 11.438], [9.602, 8.833, 17.583], [5.498, 1.942, 7.951], [5.986, 1.496, 11.68], [10.302, 1.836, 10.347], [3.571, 7.585, 10.317], [2.436, 6.641, 9.635], [4.557, 3.467, 13.768], [8.62, 5.064, 6.851], [3.021, 6.167, 8.158], [7.006, 3.599, 13.025], [8.654, 3.893, 10.834], [4.855, 8.48, 10.763], [9.639, 2.791, 11.479], [8.5, 1.709, 16.263], [3.343, 2.383, 13.94], [7.429, 6.114, 11.611], [2.45, 4.68, 5.948], [6.457, 4.384, 8.18], [3.416, 8.642, 6.412], [3.221, 0.674, 7.591], [8.429, 5.948, 9.272], [1.993, 8.897, 7.208], [6.089, 3.212, 7.129], [9.352, 1.973, 21.007], [8.752, 9.887, 7.473], [2.376, 6.126, 6.643], [6.188, 8.374, 7.963], [5.011, 3.895, 6.125], [4.339, 9.94, 11.239], [6.649, 6.905, 12.757], [7.094, 1.997, 12.779], [9.232, 0.253, 6.174], [8.666, 5.506, 10.803], [0.923, 5.167, 11.971], [0.744, 7.982, 7.735], [3.233, 3.182, 7.944], [9.786, 8.64, 7.646], [1.115, 7.563, 9.278], [7.53, 5.58, 7.967], [8.826, 3.444, 6.752], [0.48, 1.343, 7.791], [0.002, 1.269, 6.232], [3.533, 9.895, 5.382], [5.522, 7.833, 12.077], [3.462, 3.5, 6.344], [7.404, 2.807, 6.281], [4.726, 8.61, 7.346], [8.807, 0.345, 8.793], [3.287, 2.171, 5.438], [8.311, 9.831, 15.231], [3.953, 1.818, 8.493], [3.341, 1.633, 12.473], [2.821, 0.724, 5.985], [1.973, 5.497, 10.708], [9.991, 2.781, 5.825], [8.676, 1.807, 12.364], [9.069, 2.975, 8.294], [8.399, 8.223, 14.996], [6.768, 6.92, 7.545], [9.789, 1.638, 8.852], [0.836, 6.633, 6.805], [5.932, 4.25, 14.057], [7.237, 9.408, 7.299], [6.465, 4.058, 15.547], [3.891, 1.658, 10.044], [2.097, 6.994, 15.505], [3.229, 7.18, 5.731], [1.272, 0.677, 5.471], [10.062, 6.008, 11.49], [9.931, 7.71, 15.069], [5.972, 8.546, 9.571], [3.542, 7.159, 18.96], [8.999, 9.061, 20.881], [1.39, 4.862, 17.009], [10.216, 5.514, 24.592], [2.159, 5.519, 24.631], [7.727, 3.771, 22.823], [3.723, 0.402, 16.734], [1.011, 0.264, 24.212], [7.544, 10.281, 17.639], [10.254, 3.763, 22.635], [2.16, 9.013, 24.632], [6.454, 5.623, 17.794], [4.961, 5.525, 24.573], [0.855, 8.222, 16.551], [3.592, 9.018, 23.097], [10.222, 3.786, 20.481], [2.203, 5.533, 18.907], [3.809, 8.872, 20.943], [4.962, 2.025, 24.575], [9.146, 3.952, 18.868], [10.253, 7.265, 22.635], [5.002, 7.27, 22.615], [2.578, 9.255, 17.207], [0.902, 5.644, 20.394], [8.844, 5.521, 23.119], [3.636, 5.513, 20.921], [8.844, 2.021, 23.119], [1.012, 7.266, 24.214], [7.73, 7.273, 22.824], [6.252, 0.273, 24.207], [4.961, 9.023, 24.571], [5.422, 3.983, 17.284], [1.013, 3.765, 24.214], [2.473, 0.265, 22.814], [5.001, 3.768, 22.619], [7.499, 7.507, 16.144], [1.05, 7.258, 18.391], [6.217, 5.603, 20.729], [6.254, 3.772, 24.206], [3.929, 4.874, 16.056], [6.199, 8.214, 19.326], [7.401, 5.523, 24.636], [2.667, 2.003, 17.406], [2.476, 3.768, 22.817], [10.217, 9.022, 24.591], [10.245, 0.138, 20.519], [8.98, 5.442, 21.029], [2.163, 2.015, 24.631], [8.726, 6.873, 18.966], [6.254, 7.273, 24.204], [6.338, 3.432, 19.186], [1.473, 3.356, 19.589], [4.941, 7.235, 20.474], [7.643, 8.235, 17.968], [3.892, 0.259, 18.832], [3.593, 2.018, 23.1], [7.404, 2.025, 24.641], [7.726, 0.275, 22.825], [4.937, 3.993, 20.532], [7.401, 9.024, 24.637], [3.592, 5.52, 23.099], [2.646, 9.088, 19.32], [2.473, 7.268, 22.812], [8.844, 9.024, 23.118], [1.687, 0.624, 20.016], [0.962, 8.855, 20.415], [3.918, 2.24, 20.829], [5.0, 0.271, 22.618], [10.221, 2.015, 24.588], [10.252, 0.262, 22.632], [10.178, 7.277, 20.346], [7.643, 5.142, 19.35], [6.774, 0.732, 15.982], [5.53, 1.887, 16.895], [2.121, 3.31, 14.463], [4.765, 7.413, 15.98], [9.182, 4.414, 16.016], [5.413, 9.924, 16.094], [5.85, 5.847, 13.699], [1.495, 5.634, 13.383], [0.736, 8.62, 12.743], [2.759, 1.959, 19.265], [0.527, 10.216, 15.962], [3.533, 1.137, 14.916], [10.001, 0.798, 18.63], [2.225, 5.076, 15.369], [7.705, 7.82, 13.564], [6.692, 1.233, 14.135], [0.397, 3.607, 12.097], [9.515, 0.225, 16.941], [3.841, 4.076, 18.727], [6.372, 0.512, 20.169]]}, "run_times": ["melt and quench of 2 cells with the learned potential PET-MAD, 64 runs (164 atoms): 2,657 to 6,683 s each on 4 vCPUs (AMD EPYC, Intel Xeon).", "r²SCAN relaxation, 128 runs (164 atoms): 102 to 1,099 s each on 16 vCPUs (AMD EPYC, Intel Xeon).", "HSE06 single point, 4 runs (164 atoms): 450 to 1,037 s each on 16 vCPUs (AMD EPYC, Intel Xeon)."]}